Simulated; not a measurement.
{"formula": "Rb2Se3", "space_group": "Cmc2_1", "property": "spin–orbit splittings at the band edges", "method": {"name": "r²SCAN with spin–orbit coupling", "program": "dft", "known_error": "In our tests on 11 semiconductors with no atom heavier than tellurium, r²SCAN's split-off energies were typically 5% under the measured ones (in Carrier and Wei, arXiv:cond-mat/0403409), while its gaps are usually too narrow, and its spin splittings have had only one test against measurement (Sakano et al., arXiv:1205.3005)."}, "notes": ["The bands, and so the gap, were made self-consistent with spin–orbit coupling, with no atom moved.", "Coordinates of k are in the reciprocal axes of the conventional cell."], "caution": "The crystal's structure or ground state is in some doubt; see the notes after the results.", "structure": {"cell": {"a": 7.766, "b": 10.853, "c": 7.838}, "sites": [["Rb", "4a", 0, 0.0802, 0], ["Rb", "4a", 0, 0.402, 0.2209], ["Se", "4a", 0, 0.2893, 0.6699], ["Se", "8b", 0.2411, 0.3377, 0.8473]], "relaxed_in": "r²SCAN+rVV10", "starting_structure": "a measured one from the Crystallography Open Database"}, "values": {"r²SCAN_gap_without_the_coupling_eV": 0.98, "r²SCAN_gap_with_the_coupling_eV": 0.96, "valence_top_at": "near k = (0.67, 0, 0)", "conduction_bottom_at": "zone-boundary point k = (0, 1, 0)", "valence_spin_splitting_meV": 14, "conduction_spin_splitting_meV": 0, "conduction_spin_splitting_coefficient_α_eV_Å": "under 0.05"}, "ground_state": {"method": "r²SCAN+rVV10", "program": "dft", "energy_above_hull_meV_per_atom": 0, "magnetic_order": "none"}, "notes_on_the_results": {"notes": ["Without the coupling, neither edge is a threefold level that lies clear of the other bands, so no split-off energy is given.", "Spins at the valence edge: the band's two branches lie 14 meV apart, with their spins along [0 1 0]. The edge is a valley away from the k-points at which time reversal makes them meet, so it has no linear coefficient. Of such points the band comes nearest to the edge at the zone-boundary point k = (0.5, 0.5, 0), 30 meV lower, near which its branches part by 2αk, with α of 0.07 eV Å roughly along [1 0 0] and next to nothing across it.", "Spins at the conduction edge: the band's two branches lie within 1 meV of each other. Near the zone-boundary point k = (0, 1, 0) they have no splitting that is linear in k, or one with a coefficient under 0.05 eV Å. The fit gives about 0.025, which is too small to be resolved here.", "The remaining notes are on the crystal's structure and ground state.", "At its size, the gap in r²SCAN+rVV10 is typically 20 to 40% too narrow, by our tests, and can be under half the real one."]}, "run_times": {"this_property": ["r²SCAN single point, 2 runs (10 atoms): 8 s (32 k-points) and 18 s (128 k-points) on 4 vCPUs (AMD EPYC).", "r²SCAN single point with band energies (10 atoms, 72 k-points, bands at 76 k-points): 14 s on 16 vCPUs (AMD EPYC).", "r²SCAN single point with band energies, 2 runs (10 atoms, 72 k-points): 18 s (bands at 17 k-points) and 29 s (bands at 27 k-points) on 4 vCPUs (AMD EPYC).", "r²SCAN+SOC single point with band energies (10 atoms, 48 k-points, with a search for the band edges over many further k-points): 47 s on 16 vCPUs (AMD EPYC).", "Together these used 21 vCPU-minutes."]}}